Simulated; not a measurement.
{"formula": "Fe6Ga2B", "space_group": "P-62m", "property": "surface energy and work function", "of": {"face": "(1 1 -2 0)", "terminations": ["Fe, with 2 Fe at 1.54 Å beneath it as cut", "Fe, with 2 Fe at 0.38 Å and Ga2B at 1.54 Å beneath it as cut"]}, "method": {"name": "r²SCAN on a slab", "program": "dft", "known_error": "In our r²SCAN tests on four faces of Fe and Ni, work functions were 0.25 to 1.0 eV too low, and Fe's mean surface energy matched measurement; other magnets' are untested."}, "notes": ["The slab was started in the crystal's magnetic order, and no other was tried at the face.", "The surface stress is rough: in our test on one face of a metal, it went from 0.8 to 1.9 N/m with the mesh and the thickness.", "The moments are sizes, for each element's outermost atoms, however deep those lie. Each is within a sphere whose radius is about 0.4 of its atom's shortest bond, so a change in that bond at the face changes the value by that alone.", "The cut isn't flat, but goes round some atoms.", "The cut breaks 37.0 Fe–Ga (2.50 to 2.53 Å) and 24.7 Fe–Fe (2.96 Å) bonds per nm², for the two new faces together.", "The slab's two sides differ, so its energy and stress are their means, and any pair of numbers is in the order of the terminations.", "The slab is bare and stoichiometric. A learned potential (PET-OMat) chose its cut and starting positions, from which r²SCAN relaxed it, with its middle held. A reconstruction may have been missed, and no other thickness was tried.", "The remaining notes are on the crystal's structure and ground state.", "r²SCAN puts the magnetic metals Cr, Fe and Co too low in energy beside many of their compounds, so one that has been made can seem unstable, most of all where that element is among its competing phases.", "r²SCAN can give a metal moments that are too large, or that the real one lacks, and can choose the wrong order."], "structure": {"cell": {"a": 6.432, "c": 2.912}, "sites": [["Fe", "3f", 0.2397, 0, 0], ["Fe", "3g", 0.6399, 0, 0.5], ["Ga", "2c", "1/3", "2/3", 0], ["B", "1b", 0, 0, 0.5]], "relaxed_in": "r²SCAN", "starting_structure": "a calculated one from the Alexandria database", "slab": {"atoms": 36, "thickness_A": 12.9, "surface_cell": {"a": 2.91, "b": 11.14, "gamma": 90.0}}}, "values": {"mean_surface_energy_J_per_m2": 2.04, "work_function_eV": [3.92, 4.54], "mean_tensile_surface_stress_averaged_over_directions_N_per_m": 2.7, "outer_atoms_move_out_from_slab_middle_A": [{"Fe": -0.17}, {"Fe": -0.06}], "moment_within_spheres_of_topmost_atoms_μB": [{"Fe": 3.01}, {"Fe": 2.75}], "their_moment_within_spheres_in_the_crystal_μB": [{"Fe": 2.7}, {"Fe": 2.49}]}, "ground_state": {"method": "r²SCAN", "program": "dft", "energy_above_hull_meV_per_atom": 21, "magnetic_order": "ferromagnetic"}, "notes_on_the_results": {"notes": ["Another cut of this face gives 1.98 J/m², as the mean of its two sides."]}, "run_times": {"this_property": ["The learned potential PET-OMat, first guess at the structure, which DFT may not use (9 atoms): 8 s on 4 vCPUs (Intel Xeon).", "The learned potential PET-OMat, screening and relaxations of candidate slabs, 3 runs (at most 96 atoms): from 40 s (1 face) to 3.9 min (10 faces) on 16 vCPUs (AMD EPYC), summing to 6.2 min.", "r²SCAN relaxation in a fixed cell (18 atoms, 78 k-points, spin-polarised, cell with vacuum, 5 steps): 57 s on 16 vCPUs (AMD EPYC).", "r²SCAN relaxation in a fixed cell (36 atoms, 52 k-points, spin-polarised, cell with vacuum, 6 steps): 8 s on one H100 GPU.", "r²SCAN single point, 3 runs (spin-polarised): from 2.6 min (9 atoms, 1,995 k-points) to 5.8 min (18 atoms, 171 k-points, cell with vacuum) on 4 vCPUs, summing to 11 min.", "r²SCAN single point (36 atoms, 95 k-points, spin-polarised, cell with vacuum): 2.4 min on 16 vCPUs (Intel Xeon).", "r²SCAN relaxation in a fixed cell, 2 runs (36 atoms, spin-polarised, cell with vacuum, 5 steps): 79 s (36 k-points) and 85 s (52 k-points) on 16 vCPUs.", "r²SCAN single point, 3 runs (spin-polarised): from 15 s (9 atoms, 1,863 k-points) to 2.1 min (36 atoms, 81 k-points, cell with vacuum) on 16 vCPUs, summing to 3.7 min.", "Together these used 5.0 vCPU-hours and 8 s of an H100.", "These runs were for 4 cuts of its faces together."]}}